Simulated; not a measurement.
{"formula": "Pb7O4(BO3)Br3", "space_group": "C2/c", "property": "relaxed structure and ground state", "method": {"name": "AM05", "program": "VASP 6.6.1", "in_general": "The crystal is relaxed with density functional theory in VASP, a plane-wave PAW code, using AM05, a GGA functional, with spin. DFT starts from a learned potential's guess (PET-MAD or PET-OMat) where that lies near the starting structure, and from the starting structure too where the guess goes far. A few collinear magnetic orders are tried wherever a moment survives, and the relaxation keeps the starting symmetry unless such an order lowers it. All this is at 0 K, for perfectly ordered crystals, without zero-point energy, spin–orbit coupling, a Hubbard U or long-range dispersion forces. VASP gives the energies, forces and stresses, and our own optimiser moves the atoms and the cell, with the stress corrected for the finite cutoff.", "caveats": ["Spin–orbit coupling, which is left out, may narrow this gap. In our tests on 186 insulators with lead, pooled over methods from PBE and r²SCAN to hybrids and G₀W₀, it took 0.3 eV off the gap in the median, and up to 1.4."]}, "structure": {"cell": {"a": 16.567, "b": 8.947, "c": 21.673, "beta": 97.91}, "sites": [["Pb", "8f", 0.0321, 0.1532, 0.9493], ["Pb", "8f", 0.0377, 0.2413, 0.1139], ["Pb", "8f", 0.1104, 0.4617, 0.514], ["Pb", "8f", 0.1134, 0.3696, 0.6794], ["Pb", "8f", 0.1461, 0.2316, 0.2838], ["Pb", "8f", 0.187, 0.066, 0.5775], ["Pb", "8f", 0.2333, 0.1666, 0.8566], ["B", "8f", 0.2165, 0.0011, 0.7136], ["O", "8f", 0.0151, 0.3477, 0.019], ["O", "8f", 0.0637, 0.0448, 0.0505], ["O", "8f", 0.1007, 0.2621, 0.5864], ["O", "8f", 0.1415, 0.4244, 0.1216], ["O", "8f", 0.1902, 0.116, 0.1741], ["O", "8f", 0.2302, 0.0265, 0.2774], ["O", "8f", 0.2277, 0.1413, 0.6901], ["Br", "4c", 0.25, 0.25, 0], ["Br", "4e", 0, 0.9948, 0.25], ["Br", "8f", 0.0708, 0.4602, 0.8469], ["Br", "8f", 0.1689, 0.1415, 0.4151]], "relaxed_in": "AM05", "starting_structure": "a measured one from the Crystallography Open Database", "before_relaxation": {"space_group": "C2/c", "cell": {"a": 16.197, "b": 8.928, "c": 21.278, "beta": 97.88}, "sites": [["Pb", "8f", 0.0327, 0.1523, 0.9465], ["Pb", "8f", 0.0384, 0.2387, 0.1143], ["Pb", "8f", 0.1122, 0.4602, 0.5144], ["Pb", "8f", 0.1144, 0.3654, 0.6833], ["Pb", "8f", 0.1393, 0.2347, 0.2827], ["Pb", "8f", 0.1901, 0.0647, 0.5756], ["Pb", "8f", 0.2295, 0.1655, 0.8533], ["B", "8f", 0.2165, 0.0036, 0.716], ["O", "8f", 0.0158, 0.3455, 0.0181], ["O", "8f", 0.066, 0.0442, 0.0491], ["O", "8f", 0.1024, 0.2611, 0.5892], ["O", "8f", 0.1428, 0.4212, 0.1253], ["O", "8f", 0.1899, 0.1037, 0.1706], ["O", "8f", 0.2286, 0.0388, 0.279], ["O", "8f", 0.2336, 0.1463, 0.6986], ["Br", "4c", 0.25, 0.25, 0], ["Br", "4e", 0, 0.9516, 0.25], ["Br", "8f", 0.0765, 0.4611, 0.8505], ["Br", "8f", 0.1693, 0.1418, 0.417]]}}, "values": {"volume_Å3_per_atom": 22.1, "density_g_per_cm3": 7.57, "band_gap_eV": 1.95, "least_direct_gap_eV": 1.99, "magnetic_order": "none"}, "measured": ["Measured at an unlisted temperature: a = 16.197 Å, b = 8.928 Å, c = 21.278 Å and β = 97.88° (Dong et al., Inorganic Chemistry, 2013; COD 4336254). The relaxed volume is 4.4% larger. In the measured cell, the relaxed fractional coordinates put the farthest atom 0.39 Å from its measured place."], "notes_on_the_results": {"notes": ["Relaxed Pb₇O₄(BO₃)Br₃: space group C2/c, 72 atoms in the primitive cell, 22.10 Å³ per atom, 7.57 g/cm³", "Neighbours: Pb1 has 4 O at 2.35 to 2.43 Å, 3 Br (1 at 3.62, 1 at 3.64 and 1 at 3.73 Å) and 7 Pb at 3.64 to 3.94 Å. Pb2 has 4 O (3 at 2.25 to 2.36 and 1 at 2.90 Å), 3 Br (1 at 3.39, 1 at 3.51 and 1 at 3.80 Å) and 2 Pb at 3.64 and 3.73 Å. Pb3 has 4 O (2 at 2.34, 1 at 2.40 and 1 at 2.53 Å), 2 Br at 3.51 and 3.66 Å and 5 Pb at 3.67 to 3.88 Å [2 more Br at 3.78 to 3.88 Å]. Pb4 has 4 O (2 at 2.22 to 2.31 and 2 at 2.77 to 2.79 Å, the nearest two 82° apart) and 1 Br at 3.13 Å. Pb5 has 3 O (1 at 2.32, 1 at 2.38 and 1 at 2.78 Å, the nearest two 83° apart) and 3 Br (1 at 2.93, 1 at 3.22 and 1 at 3.39 Å). Pb6 has 4 O at 2.27 to 2.65 Å and 3 Br (1 at 3.52, 1 at 3.53 and 1 at 3.55 Å) [1 more Br at 4.23 Å]. Pb7 has 3 O (1 at 2.22, 1 at 2.43 and 1 at 2.46 Å) and 3 Br (1 at 3.17, 1 at 3.27 and 1 at 3.75 Å) [1 more O at 3.60 Å]. B has 3 O (1 at 1.38 and 2 at 1.39 Å). O1, O2 and O3 have 4 Pb at 2.22 to 2.43 Å. O4 has 4 Pb at 2.22 to 2.53 Å. O5 has 1 B at 1.39 Å and 4 Pb at 2.46 to 2.90 Å. O6 has 1 B at 1.39 Å and 3 Pb (1 at 2.32, 1 at 2.43 and 1 at 2.79 Å). O7 has 1 B at 1.38 Å and 3 Pb (1 at 2.38, 1 at 2.53 and 1 at 2.77 Å). Br1 has 8 Pb at 3.17 to 3.73 Å. Br2 has 4 Pb (2 at 3.22 and 2 at 3.80 Å, the nearest two 98° apart). Br3 has 6 Pb at 3.13 to 3.75 Å. Br4 has 6 Pb at 2.93 to 3.62 Å. The shortest Pb–B distance is 2.92 Å.", "Elemental O couldn't be calculated in AM05, so there is no formation energy.", "Magnetism: no moments survive from a start with parallel spins.", "Band gap (AM05): 1.95 eV, indirect, from a point near k = (0.18, 0.38, −0.03) to Γ. At their nearest, the two edges' k-points lie 0.27 Å⁻¹ apart. The least direct gap is 1.99 eV, at Γ. Spin–orbit coupling, which is left out, may narrow this gap. In our tests on 186 insulators with lead, pooled over methods from PBE and r²SCAN to hybrids and G₀W₀, it took 0.3 eV off the gap in the median, and up to 1.4. Here k is in the reciprocal axes of the conventional cell."]}, "run_times": {"this_calculation": ["The learned potential PET-MAD, first guess at the structure, which DFT may not use (72 atoms): 17 s on 4 vCPUs (AMD EPYC).", "VASP, AM05 single point (72 atoms, 4 k-points, spin-polarised, light settings): 16 min on 32 vCPUs (AMD EPYC).", "The learned potential PET-OMat, finite-difference Hessian to precondition DFT's relaxation, 2 runs (72 atoms): 20 to 27 s each on 4 vCPUs.", "VASP, AM05 relaxation, 2 runs (72 atoms): 81 min (4 k-points, 9 steps) and 82 min (15 k-points, 3 steps) on 32 vCPUs (AMD EPYC).", "VASP, AM05 single point with band energies (72 atoms, 9 k-points, bands at 60 k-points): 2.7 h on 32 vCPUs (AMD EPYC).", "Together these used 182 vCPU-hours."]}}